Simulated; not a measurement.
{"formula": "Cu2RuGa", "space_group": "P4/mmm", "property": "orbital make-up of the electronic states", "method": {"name": "r²SCAN, with Löwdin's projections of the states", "program": "our DFT code", "known_error": "In our tests on 61 crystals, our DFT code and VASP agreed within 0.05 eV on a centre and 1 point on a share nine times in ten, but another choice of orbitals often changes a share by 10 to 60% of itself, and typically moves a centre by 0.1 eV, or by 0.3 for an early metal's d and 0.7 for a metal's p."}, "notes": ["Our DFT code projects the states on free atoms' orbitals, made orthogonal by Löwdin's method, and our own script averages over energy, so counts and shares are approximate.", "A shell's centre is the mean energy of the middle 80% of its filled states, over all its element's atoms, and its marks are the means around their 10% and 90% points. Its count includes its share of the bonds, so a formally empty shell has one too.", "Energies are from the Fermi level, and states are counted down to −12 eV, or −17 for Ga 4s and Ga 4p. A shell may have gaps between its marks, so its centre is a mean and needn't be a level. Weight in a distant band can pull a mark far out, and the centre too.", "Densities of states are of both spins, and are converged to about 5%, except beside narrow peaks and in dips. Those at the Fermi level are averaged over about 0.1 eV, so beside a steep edge they take in its tail.", "The rest of the states lies in shells that aren't named, such as most elements' outer s, or in no orbital, as between the atoms. Most metals' empty p shells aren't projected on, so their neighbours' counts and shares take in part of that weight.", "The remaining notes are on the crystal's structure and ground state.", "r²SCAN can give a metal moments that are too large, or that the real one lacks, and can choose the wrong order."], "caution": "The crystal's structure or ground state is in some doubt; see the notes after the results.", "structure": {"cell": {"a": 3.595, "c": 3.942}, "sites": [["Cu", "2e", 0, 0.5, 0.5], ["Ru", "1a", 0, 0, 0], ["Ga", "1c", 0.5, 0.5, 0]], "relaxed_in": "r²SCAN", "starting_structure": "a calculated one from the Alexandria database"}, "values": {"filled_shells": {"Cu 3d": {"electrons_per_atom": 9.7, "centre_eV": -3.02, "lower_mark_eV": -4.4, "upper_mark_eV": -1.6}, "Ru 4d": {"electrons_per_atom": 7.6, "centre_eV": -2.5, "lower_mark_eV": -5.1, "upper_mark_eV": -0.7}, "Ga 4s": {"electrons_per_atom": 1.2, "centre_eV": -7.45, "lower_mark_eV": -9.5, "upper_mark_eV": -2.4}, "Ga 4p": {"electrons_per_atom": 2.3, "centre_eV": -4.26, "lower_mark_eV": -7.1, "upper_mark_eV": -1.5}}, "states_at_the_fermi_level_per_eV_per_atom": 0.37, "mean_states_per_eV_per_atom_in_ranges_from_the_fermi_level": {"−1.5 to 0 eV": 0.75, "−0.3 to 0 eV": 0.39, "0 to 0.3 eV": 0.44, "0 to 1.5 eV": 0.36}, "shares_at_the_fermi_level_percent": {"Ru 4d": 64, "Cu 3d": 14, "Ga 4p": 10, "Ga 4s": 3, "the rest": 8}, "states_at_the_fermi_level_per_eV_per_atom_of_its_element": {"Cu 3d": 0.11, "Ru 4d": 0.96, "Ga 4s": 0.05, "Ga 4p": 0.15}}, "ground_state": {"method": "r²SCAN", "program": "our DFT code", "energy_above_hull_meV_per_atom": 61, "magnetic_order": "ferromagnetic"}, "notes_on_the_results": {"notes": ["Within 1.5 eV of the Fermi level the density of states, per eV and atom and averaged over about 0.1 eV, is highest (1.25) at −1.15 eV. Within 1.5 eV of the Fermi level it is lowest (0.25) at +0.80 eV.", "The remaining notes are on the crystal's structure and ground state.", "The ground state leaves out spin–orbit coupling, which is strong on Ru, and can change or remove the moments, and with them the order and any gap."]}, "run_times": {"this_property": ["Our DFT code, r²SCAN single point with density of states (4 atoms, 900 k-points, 5,508-point k-mesh for the density of states, spin-polarised): 49 s on 4 vCPUs (AMD EPYC)."]}}